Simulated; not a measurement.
{"formula": "AgMgF3", "space_group": "Pm-3m", "property": "band gap under pressure", "method": {"name": "r²SCAN, from cells of slightly less and more volume with the shape and atoms relaxed, at 0 K", "program": "dft", "known_error": "In our tests of r²SCAN on nine mostly stiff crystals without moments, the gap's dE/d ln V was on average 1.0 eV from the measured one and its dE/dP 7 meV per GPa, though a soft crystal's error per GPa can be many times that."}, "notes": ["The remaining notes are on the crystal's structure and ground state.", "r²SCAN puts Cu's and Ag's filled d levels too high, so such a compound's gap is typically 1 to 2 eV too narrow, and can close."], "caution": "Some of these results are doubtful; see the notes after them.", "structure": {"cell": {"a": 3.911}, "sites": [["Ag", "1a", 0, 0, 0], ["Mg", "1b", 0.5, 0.5, 0.5], ["F", "3c", 0, 0.5, 0.5]], "relaxed_in": "r²SCAN", "starting_structure": "a calculated one from the Alexandria database"}, "values": {"gap_slope_with_pressure_meV_per_GPa": 2.6, "gap_slope_with_log_volume_eV": -0.24, "least_direct_gap_slope_with_log_volume_eV": -1.32, "hydrostatic_bulk_modulus_GPa": 92.9}, "ground_state": {"method": "r²SCAN", "program": "dft", "energy_above_hull_meV_per_atom": 15, "band_gap_eV": 2.7, "magnetic_order": "none"}, "notes_on_the_results": {"notes": ["With 2% less and more volume (steps of 0.02 in ln V), and the shape and atoms relaxed, the pressure changes by +1.94 and −1.77 GPa, which is a bulk modulus of 92.9 GPa.", "The r²SCAN gap changes by +5 meV when squeezed and by −4 meV when stretched, so dE/d ln V is −0.24 eV and dE/dP is 2.6 meV per GPa.", "The least direct gap changes by +28 meV when squeezed and by −25 meV when stretched, so its dE/d ln V is −1.32 eV and its dE/dP is 14.2 meV per GPa.", "A slope of under 1 eV in the volume is within the method's error, so even its sign is unsure.", "The remaining notes are on the crystal's structure and ground state.", "The crystal lies 15 meV per atom above another structure of this formula, one from the Materials Project in space group R-3c."]}, "run_times": {"this_property": ["r²SCAN relaxation in a fixed cell, 3 runs (5 atoms, 686 k-points, 1 step): 9 to 11 s each on 4 vCPUs (Intel Xeon), summing to 31 s.", "r²SCAN single point with band energies, 3 runs (5 atoms, bands at 37 k-points): from 5 s (256 k-points) to 7 s (128 k-points) on 4 vCPUs (Intel Xeon), summing to 17 s.", "Together these used 3.2 vCPU-minutes."]}}